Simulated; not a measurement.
{"formula": "RbCoTiTe3", "space_group": "P2_1/m", "property": "orbital make-up of the electronic states", "method": {"name": "r²SCAN+rVV10, with Löwdin's projections of the states", "program": "our DFT code", "known_error": "In our tests on 61 crystals, our DFT code and VASP agreed within 0.05 eV on a centre and 1 point on a share nine times in ten, but another choice of orbitals often changes a share by 10 to 60% of itself, and typically moves a centre by 0.1 eV, or by 0.3 for an early metal's d and 0.7 for a metal's p."}, "notes": ["Our DFT code projects the states on free atoms' orbitals, made orthogonal by Löwdin's method, and our own script averages over energy, so counts and shares are approximate.", "A shell's centre is the mean energy of the middle 80% of its filled states, over all its element's atoms, and its marks are the means around their 10% and 90% points. Its count includes its share of the bonds, so a formally empty shell has one too.", "Energies are from the valence-band top, and states are counted down to −12 eV, or −17 for Rb 4p, Ti 3d, Te 5s and Te 5p. A shell may have gaps between its marks, so its centre is a mean and needn't be a level. Weight in a distant band can pull a mark far out, and the centre too.", "The shares of the highest filled and the lowest empty state are means over any states that are degenerate with them. Those within 0.3 eV can differ, since a flatter band nearby can outweigh that state.", "The rest of the states lies in shells that aren't named, such as most elements' outer s, or in no orbital, as between the atoms. Most metals' empty p shells aren't projected on, so their neighbours' counts and shares take in part of that weight.", "These states are calculated without spin–orbit coupling, which would split Rb 4p and Te 5p, and could mix or swap the make-up of the band edges.", "The remaining notes are on the crystal's structure and ground state.", "The ground state's band edges weren't searched for again with spin–orbit coupling, so its gap with that may be too wide. The ground state's two gaps alone don't show whether spin–orbit coupling has inverted the bands.", "r²SCAN's large moments can open a gap in a chalcogenide or pnictide of Fe, Co or Ni that is really a metal, as FeSe is, though a real gap may also be over twice as wide.", "r²SCAN+rVV10 can choose the wrong magnetic order, or give one to a crystal that really has none.", "r²SCAN puts the magnetic metals Cr, Fe and Co too low in energy beside many of their compounds, so this crystal's energy above the hull may be too high."], "caution": "The crystal's structure or ground state is in some doubt; see the notes after the results.", "structure": {"cell": {"a": 9.361, "b": 3.973, "c": 10.63, "beta": 117.47}, "sites": [["Rb", "2e", 0.0136, 0.25, 0.2636], ["Co", "2e", 0.5228, 0.25, 0.6017], ["Ti", "2e", 0.4684, 0.25, 0.1706], ["Te", "2e", 0.3402, 0.25, 0.8688], ["Te", "2e", 0.6797, 0.25, 0.4493], ["Te", "2e", 0.7519, 0.25, 0.8586]], "relaxed_in": "r²SCAN+rVV10", "starting_structure": "a calculated one from the Alexandria database"}, "values": {"filled_shells": {"Rb 4p": {"electrons_per_atom": 6.0, "centre_eV": -12.12, "lower_mark_eV": -12.5, "upper_mark_eV": -11.6}, "Co 3d": {"electrons_per_atom": 7.7, "centre_eV": -2.48, "lower_mark_eV": -4.3, "upper_mark_eV": -0.9}, "Ti 3d": {"electrons_per_atom": 2.8, "centre_eV": -2.28, "lower_mark_eV": -5.5, "upper_mark_eV": -0.7}, "Te 5s": {"electrons_per_atom": 1.8, "centre_eV": -11.4, "lower_mark_eV": -12.4, "upper_mark_eV": -9.0}, "Te 5p": {"electrons_per_atom": 4.7, "centre_eV": -3.0, "lower_mark_eV": -4.8, "upper_mark_eV": -1.1}}, "shares_within_0.3_eV_of_the_valence_band_top_percent": {"Te 5p": 45, "Co 3d": 27, "Ti 3d": 24, "the rest": 4}, "shares_within_0.3_eV_of_the_conduction_band_bottom_percent": {"Ti 3d": 55, "Co 3d": 28, "Te 5p": 9, "the rest": 9}, "shares_of_the_highest_filled_state_percent": {"Te 5p": 73, "Ti 3d": 15, "Co 3d": 10, "the rest": 2}, "shares_of_the_lowest_empty_state_percent": {"Ti 3d": 81, "Te 5p": 6, "Co 3d": 3, "Te 5s": 1, "the rest": 10}}, "ground_state": {"method": "r²SCAN+rVV10", "program": "our DFT code", "energy_above_hull_meV_per_atom": 34, "magnetic_order": "antiferromagnetic"}, "notes_on_the_results": {"notes": ["The highest energy at which Rb 4p holds most of the states is −11.83 eV, with no empty range between that and the next filled states.", "The remaining notes are on the crystal's structure and ground state.", "In its magnetic order, a distortion shifts atoms by up to 0.02 Å, which is averaged out in the structure that is given."]}, "run_times": {"this_property": ["Our DFT code, r²SCAN+rVV10 single point with density of states (24 atoms, 48 k-points, 294-point k-mesh for the density of states, spin-polarised): 7.6 min on 16 vCPUs (Intel Xeon)."]}}